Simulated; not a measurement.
{"formula": "Ba2LaTaO6", "space_group": "Fm-3m", "property": "orbital make-up of the electronic states", "method": {"name": "r²SCAN, with Löwdin's projections of the states", "program": "our DFT code", "known_error": "In our tests on 61 crystals, our DFT code and VASP agreed within 0.05 eV on a centre and 1 point on a share nine times in ten, but another choice of orbitals often changes a share by 10 to 60% of itself, and typically moves a centre by 0.1 eV, or by 0.3 for an early metal's d and 0.7 for a metal's p."}, "notes": ["Our DFT code projects the states on free atoms' orbitals, made orthogonal by Löwdin's method, and our own script averages over energy, so counts and shares are approximate.", "A shell's centre is the mean energy of the middle 80% of its filled states, over all its element's atoms, and its marks are the means around their 10% and 90% points. Its count includes its share of the bonds, so a formally empty shell has one too.", "What a shell has below the lowest energy that is counted, as in the 2s bands of N, O and F, is left out, so its count can be short.", "Energies are from the valence-band top, and states are counted down to −12 eV, or −17 for Ba 5p. A shell may have gaps between its marks, so its centre is a mean and needn't be a level. Weight in a distant band can pull a mark far out, and the centre too.", "The shares of the highest filled and the lowest empty state are means over any states that are degenerate with them. Those within 0.3 eV can differ, since a flatter band nearby can outweigh that state.", "The rest of the states lies in shells that aren't named, such as most elements' outer s, or in no orbital, as between the atoms. Most metals' empty p shells aren't projected on, so their neighbours' counts and shares take in part of that weight.", "The empty d shell of Ba is projected on for the shares, and not for the counts.", "The d shells of Ba and La are wide enough to take in part of the neighbours' states, so their weight in the filled states can be too high.", "The f shell of La is empty in the free atom, so its count is mixed in from other states, and its weight in the filled states depends much on the projection.", "These states are calculated without spin–orbit coupling, which would split Ba 5p and Ta 5d.", "The remaining notes are on the crystal's structure and ground state.", "In a wide-gap oxide of Ti, V, Nb, Ta, Mo or W, the gap in r²SCAN is typically 0 to 15% below the measured edge of absorption, by our tests."], "structure": {"cell": {"a": 8.697}, "sites": [["Ba", "8c", 0.25, 0.25, 0.25], ["La", "4a", 0, 0, 0], ["Ta", "4b", 0.5, 0.5, 0.5], ["O", "24e", 0.2711, 0, 0]], "relaxed_in": "r²SCAN", "starting_structure": "a calculated one from the Open Quantum Materials Database"}, "values": {"filled_shells": {"Ba 5p": {"electrons_per_atom": 5.9, "centre_eV": -11.28, "lower_mark_eV": -11.4, "upper_mark_eV": -11.2}, "La 5d": {"electrons_per_atom": 1.4, "centre_eV": -2.27, "lower_mark_eV": -5.5, "upper_mark_eV": -0.8}, "La 4f": {"electrons_per_atom": 0.3, "centre_eV": -1.18, "lower_mark_eV": -2.9, "upper_mark_eV": -0.3}, "Ta 5d": {"electrons_per_atom": 2.4, "centre_eV": -3.07, "lower_mark_eV": -3.6, "upper_mark_eV": -2.6}, "O 2p": {"electrons_per_atom": 5.0, "centre_eV": -1.55, "lower_mark_eV": -3.3, "upper_mark_eV": -0.3}}, "shares_within_0.3_eV_of_the_valence_band_top_percent": {"O 2p": 93, "Ba 5d": 1, "La 4f": 1, "the rest": 4}, "shares_within_0.3_eV_of_the_conduction_band_bottom_percent": {"Ta 5d": 49, "La 5d": 29, "Ba 5d": 14, "O 2p": 4, "La 4f": 1, "the rest": 3}, "shares_of_the_highest_filled_state_percent": {"O 2p": 99, "the rest": 1}, "shares_of_the_lowest_empty_state_percent": {"Ta 5d": 42, "La 5d": 35, "Ba 5d": 17, "O 2p": 4, "the rest": 2}}, "ground_state": {"method": "r²SCAN", "program": "our DFT code", "energy_above_hull_meV_per_atom": 24, "magnetic_order": "none"}, "notes_on_the_results": {"notes": ["The highest energy at which Ba 5p holds most of the states is −11.15 eV, and the next band begins 7.30 eV above that.", "The remaining notes are on the crystal's structure and ground state.", "The crystal lies 24 meV per atom above another structure of this formula, one from the Materials Project in space group C2/m."]}, "run_times": {"this_property": ["Our DFT code, r²SCAN single point with density of states, 2 runs (10 atoms, 5×5×5 k-mesh, 11×11×11 k-mesh for the density of states): 4 to 7 s each on 16 vCPUs.", "Of these, the runs added for the analysis of the shells (methods run: r²SCAN) used 1.9 vCPU-minutes.", "Of these, the runs added for the analysis of the band edges (methods run: r²SCAN) used 64 vCPU-seconds.", "A calculation may also rest on runs that weren't added for it."]}}